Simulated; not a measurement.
{"formula": "Y2Ir3PdGa4", "space_group": "P-4m2", "property": "plasma frequency and Fermi velocity", "method": {"name": "r²SCAN", "program": "The DFT code and BoltzTraP2 26.3.1", "known_error": "In our tests on 28 metals, its plasma frequencies missed the measured ones by 13% in the median and were mostly too high, most of all in the magnets Fe and FeSn, at 1.7 and 2.6 times the measured."}, "notes": ["BoltzTraP2 interpolated the bands from 126 irreducible k-points. The sums over the Fermi surface are at 300 K, without spin–orbit coupling. The plasma frequency is Drude's, unscreened. All electrons are taken to have one mean free path λ, which isn't calculated. Correlations that make electrons heavier are left out."], "values": {"plasma_frequency_eV": 4.21, "rms_fermi_velocity_1e5_m_per_s": 5.16, "resistivity_times_mean_free_path_1e-16_ohm_m2": 14.9, "lowest_plasma_frequency_eV": 3.27, "highest_plasma_frequency_eV": 4.62, "resistivity_times_mean_free_path_along_best_axis_1e-16_ohm_m2": 12.1, "resistivity_times_mean_free_path_along_worst_axis_1e-16_ohm_m2": 27.3}, "structure": {"cell": {"a": 4.151, "c": 10.413}, "sites": [["Y", "2g", 0, 0.5, 0.2491], ["Ir", "1a", 0, 0, 0], ["Ir", "2g", 0, 0.5, 0.6358], ["Pd", "1b", 0.5, 0.5, 0], ["Ga", "1c", 0.5, 0.5, 0.5], ["Ga", "1d", 0, 0, 0.5], ["Ga", "2g", 0, 0.5, 0.87]], "relaxed_in": "r²SCAN", "starting_structure": "a calculated one from the Alexandria database"}, "ground_state": {"method": "r²SCAN", "program": "dft", "energy_above_hull_meV_per_atom": 21, "magnetic_order": "none"}, "notes_on_the_results": {"notes": ["The plasma frequency is 4.62 eV in the ab plane and 3.27 along c, with a root mean square of 4.21. On their own k-mesh, these sums have 0.46 states per eV and atom at the Fermi level.", "The resistivity times λ is 12.1 × 10⁻¹⁶ Ω m² in the ab plane and 27.3 along c, with a harmonic mean of 14.9."]}, "run_times": {"this_property": ["r²SCAN single point with band energies (10 atoms, 256 k-points, bands at 50 k-points): 26 s on 4 vCPUs (AMD EPYC).", "r²SCAN single point with band energies, 2 runs (10 atoms, 256 k-points): 10 s (bands at 126 k-points) and 28 s (bands at 320 k-points) on 16 vCPUs (AMD EPYC).", "BoltzTraP2, band interpolation and Boltzmann transport, 2 runs (10 atoms, 10 bands): 5 s (50 irreducible k-points) and 6 s (126 irreducible k-points) on 4 vCPUs (AMD EPYC).", "Together these used 13 vCPU-minutes."]}}